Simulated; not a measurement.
{"what": "the O 1s XPS line, atom by atom", "series": ["the O 1s line in this stack, by the atom's bonds and depth, with typical atoms of the commonest and the most unlike bondings", "the O 1s line of O in each bonding at an interface, from that of the amorphous HfO₂ there, by the stack"], "stack": "HfO₂ on Ge(001)", "model": "The clean cell has 215 atoms and is 11.4 × 11.4 Å in the plane. It repeats 15 Å of Ge and 13 Å of amorphous HfO₂, with no vacuum. The cell is a periodic stack of 15 Å of Ge(001), at its own r²SCAN lattice in the plane, and 13 Å of amorphous HfO₂, of about 10.0 g/cm³. The channel's two faces have 24 Ge–O and 4 Ge–H bonds, and 2 Ge–Ge between their own atoms. The film has just enough oxygen to close every shell. The learned potentials NEP89 and PET-MAD melted the film and cooled it over about 160 ps, with restraints that kept the faces' chosen bonds, the layers and a small dipole, and kept it from crystallising. It was chosen from several such quenches for a clean gap and a weak field in the channel, in r²SCAN. r²SCAN made and undid 12 defects in it, to let it settle, and relaxed its atoms and its period. A real interface has many local structures, and this is only one model.", "method": "XPS binding energies by ΔSCF in VASP 6.6.1, with plane waves to 420 eV and PAW potentials, in the screened hybrid HSE06, the meta-GGA r²SCAN and the GGA PBEsol, each self-consistent. A binding energy is the total energy with one core electron taken from one atom, less the ground state's, with the atoms held. The valence electrons relax about the hole. The hole is spherical and has no spin, and the other core electrons are frozen, so there are no multiplets, spin–orbit splittings, satellites or widths. The structures were relaxed beforehand in our DFT code's HSE06. The runs have the one k-point (¼, ¼, ¼). The electron leaves the cell, and the hole's periodic images are removed by this study's own solution of Komsa and Pasquarello's model, with the layers' calculated optical permittivities. That leaves a lone hole at its nearest interface, with the thick layer on each side going on for ever, and with any layer of under 8.5 Å between them as it is. No layer has free carriers. The PAW files are Ge_d_GW, H, Hf_sv_GW and O. VASP's warning from BRMIX comes once, as a charged cell's run starts from neutral atoms' densities, and is harmless there. Where mixing didn't settle, a run went on by direct minimisation, and any error from FEXCP is that first try's.", "known_errors": "Against measurements, this study's HSE06 values (r²SCAN's at metals) were off on average by 0.32 eV (28.4%) in 55 shifts of atoms at interfaces or defects (with the right sign in 50 of the 51 of 0.3 eV or more), 0.33 eV (12.1%) in 16 shifts between layers (with the right sign in 16 of the 16 of 0.3 eV or more) and 0.42 eV (42% of a typical shift of 1 eV) in 38 lines counted from another element's or from a metal's Fermi level. Our marks are 25% with nine right signs in ten for each of the first two groups, and 0.5 eV for the third. By those, the first misses. Without GeO₂'s values, whose miss led us to change Ge's PAW file, the first group was 0.29 eV (26.6%) off, and the first misses. 49 more measured values have no calculated one. A measured peak's assignment to a bonding is itself often inferred, and some were measured on another shell, as Ga's and Ge's 3d. Of the shifts in the first two groups, O's 12 were 0.50 eV (32.1%) off. As a test of the frozen core, HSE06's shifts between gas molecules were set against all-electron ΔSCF in PySCF: O 1s was, on average over 15 shifts, 0.02 eV (1%) off. In r²SCAN, a cell of twice the area moved six shifts in three clean stacks by up to 0.04 eV (4% of a shift of 1 eV), and a 4 × 4 mesh of k-points by up to 0.01. A shift between two layers includes this model's interface dipole. Its error can only be judged from the band offsets, which have the functional's own error too. In our DFT code's HSE06 its barrier for holes from Ge into amorphous HfO₂, as a mean over its interfaces, is 0.86 eV (32%) under the median of 6 laboratories' measurements, which span 0.6 eV.", "conventions": "A shift is positive where the binding energy is higher, and counts from a layer's mean line in the clean stack: O 1s from that of the amorphous HfO₂. A mean line is that of the layer's regular inner atoms, with their mean initial state and the mean screening of up to three of them. A shift's initial-state part is that of the core's Kohn–Sham level in the ground state, and its final-state part is the rest, which comes from how the hole is screened. Each binding energy is calculated as a difference from the same line in a gas, and put on an absolute scale by the measured O 1s at 539.9 eV in H₂O (as given in Huang, J. Chem. Theory Comput., 20, 7990, 2024). A shift uses no measured value. The valence edge of Ge is its bulk's, at the layer's middle in the clean stack, in each functional's own bands, and a crystal's includes spin–orbit coupling. Its distance from this cell's last filled level is our DFT code's, with r²SCAN's for PBEsol. A measurement from the Fermi level is higher by that level's height over the edge. An IAO charge is an atom's charge in our DFT code's intrinsic atomic orbitals, in HSE06, without the hole. Atoms keep their numbers in the clean stack. A depth counts from the plane that divides two layers, which an interface's own atoms can lie on either side of. Interface 1 is the upper (001) face of Ge under HfO₂. Interface 2 is the lower (001) face of Ge under HfO₂.", "mean_lines": [{"line": "O 1s", "layer": "amorphous HfO₂", "inner_atoms": 52, "of_which_a_hole_counts_in_the_mean": 3, "shift_eV": "the zero", "O 1s binding energy from the valence edge of Ge, eV": {"HSE06": 529.29, "r²SCAN": 529.55, "PBEsol": 529.93}, "standard_deviation_of_their_initial_state_shifts_in_PBEsol_eV": 0.22, "slope_of_the_layer's_initial_state_shifts_along_z_in_PBEsol_eV_per_nm": 0.1, "part of the line that is screening by the other layers, in the continuum model, eV": -0.09}], "atoms_with_a_hole": [{"atom": "O91", "place": "0.4 Å into the Ge from interface 1", "bonds_angstrom": {"Ge88": 1.826, "Ge87": 1.84, "Hf152": 2.169}, "bond_angles_degrees": [97, 101, 152], "iao_charge": -0.8, "O 1s shift, eV": {"HSE06": 1.16, "r²SCAN": 1.12, "PBEsol": 1.0}, "parts_of_PBEsol's_shift_eV": {"initial_state": 1.35, "final_state": -0.35}}, {"atom": "O98", "place": "0.9 Å into the amorphous HfO₂ from interface 1", "bonds_angstrom": {"Ge87": 1.764, "Hf152": 2.213, "Hf139": 2.387, "Hf214": 2.595}, "iao_charge": -0.79, "O 1s shift, eV": {"HSE06": 0.56, "r²SCAN": 0.52, "PBEsol": 0.46}, "parts_of_PBEsol's_shift_eV": {"initial_state": 0.82, "final_state": -0.36}}, {"atom": "O95", "place": "1.1 Å into the amorphous HfO₂ from interface 1", "bonds_angstrom": {"Ge84": 1.727, "Hf203": 2.11, "Hf188": 2.374}, "bond_angles_degrees": [102, 109, 141], "iao_charge": -0.78, "O 1s shift, eV": {"HSE06": 0.13, "r²SCAN": 0.11, "PBEsol": 0.07}, "parts_of_PBEsol's_shift_eV": {"initial_state": 0.34, "final_state": -0.27}}, {"atom": "O92", "place": "1.2 Å into the amorphous HfO₂ from interface 1", "bonds_angstrom": {"Ge81": 1.727, "Hf177": 2.139}, "bond_angles_degrees": [135], "iao_charge": -0.82, "O 1s shift, eV": {"HSE06": -0.07, "r²SCAN": -0.07, "PBEsol": -0.15}, "parts_of_PBEsol's_shift_eV": {"initial_state": 0.32, "final_state": -0.47}}, {"atom": "O181", "place": "1.2 Å into the amorphous HfO₂ from interface 1", "bonds_angstrom": {"Hf214": 1.967, "Hf203": 2.032}, "bond_angles_degrees": [111], "iao_charge": -0.8, "O 1s shift, eV": {"HSE06": -1.12, "r²SCAN": -1.09, "PBEsol": -1.09}, "parts_of_PBEsol's_shift_eV": {"initial_state": -0.78, "final_state": -0.31}}, {"atom": "O120", "place": "1.5 Å into the amorphous HfO₂ from interface 1", "bonds_angstrom": {"Hf205": 2.162, "Hf139": 2.172, "Hf152": 2.229}, "bond_angles_degrees": [91, 107, 109], "iao_charge": -0.88, "O 1s shift, eV": {"HSE06": -0.79, "r²SCAN": -0.79, "PBEsol": -0.81}, "parts_of_PBEsol's_shift_eV": {"initial_state": -0.42, "final_state": -0.39}}, {"atom": "O187", "place": "6.2 Å into the amorphous HfO₂ from interface 1", "bonds_angstrom": {"Hf191": 1.984, "Hf134": 2.062, "Hf163": 2.146}, "bond_angles_degrees": [106, 111, 139], "iao_charge": -0.74, "O 1s shift, eV": {"HSE06": -0.04, "r²SCAN": -0.03, "PBEsol": -0.03}, "parts_of_PBEsol's_shift_eV": {"initial_state": -0.13, "final_state": 0.1}}, {"atom": "O198", "place": "5.9 Å into the amorphous HfO₂ from interface 2", "bonds_angstrom": {"Hf202": 2.017, "Hf189": 2.044, "Hf153": 2.348}, "bond_angles_degrees": [94, 100, 154], "iao_charge": -0.77, "O 1s shift, eV": {"HSE06": -0.38, "r²SCAN": -0.37, "PBEsol": -0.35}, "parts_of_PBEsol's_shift_eV": {"initial_state": -0.27, "final_state": -0.08}}, {"atom": "O184", "place": "4.4 Å into the amorphous HfO₂ from interface 2", "bonds_angstrom": {"Hf142": 2.068, "Hf163": 2.153, "Hf127": 2.234, "Hf160": 2.279}, "iao_charge": -0.76, "O 1s shift, eV": {"HSE06": 0.27, "r²SCAN": 0.24, "PBEsol": 0.25}, "parts_of_PBEsol's_shift_eV": {"initial_state": 0.26, "final_state": -0.01}}, {"atom": "O209", "place": "1.6 Å into the amorphous HfO₂ from interface 2", "bonds_angstrom": {"Hf149": 1.938, "Hf112": 1.995}, "bond_angles_degrees": [124], "iao_charge": -0.77, "O 1s shift, eV": {"HSE06": -0.33, "r²SCAN": -0.31, "PBEsol": -0.34}, "parts_of_PBEsol's_shift_eV": {"initial_state": -0.15, "final_state": -0.19}}, {"atom": "O109", "place": "1.1 Å into the amorphous HfO₂ from interface 2", "bonds_angstrom": {"Ge7": 1.744, "Hf182": 2.181, "Hf142": 2.204}, "bond_angles_degrees": [107, 110, 141], "iao_charge": -0.8, "O 1s shift, eV": {"HSE06": 0.78, "r²SCAN": 0.75, "PBEsol": 0.67}, "parts_of_PBEsol's_shift_eV": {"initial_state": 0.91, "final_state": -0.24}}], "agreement_of_the_functionals_on_those_shifts": {"margin": 0.1, "all methods": {"on_each_atom's_sign": {"agree": 8, "disagree": 0, "too_close_to_tell": 3}, "on_each_pair's_order": {"agree": 52, "disagree": 0, "too_close_to_tell": 3}}, "r²SCAN against HSE06": {"on_each_atom's_sign": {"agree": 9, "disagree": 0, "too_close_to_tell": 2}, "on_each_pair's_order": {"agree": 53, "disagree": 0, "too_close_to_tell": 2}, "mean_difference": -0.00818, "mean_absolute_difference_as_percent_of_the_mean_size": 4.1, "mean_absolute_difference_in_changes_between_atoms_as_percent_of_their_mean_size": 3.7}, "PBEsol against HSE06": {"on_each_atom's_sign": {"agree": 8, "disagree": 0, "too_close_to_tell": 3}, "on_each_pair's_order": {"agree": 52, "disagree": 0, "too_close_to_tell": 3}, "mean_difference": -0.0445, "mean_absolute_difference_as_percent_of_the_mean_size": 11.2, "mean_absolute_difference_in_changes_between_atoms_as_percent_of_their_mean_size": 9.2}}, "PBEsol's initial-state shifts of all the O atoms, with no hole": [{"layer": "amorphous HfO₂", "bonded_to": "two Ge and one Hf", "atoms": 6, "mean_eV": 1.6, "range_eV": [1.35, 2.11]}, {"layer": "amorphous HfO₂", "bonded_to": "one Ge and one Hf", "atoms": 5, "mean_eV": 0.46, "range_eV": [0.23, 0.72]}, {"layer": "amorphous HfO₂", "bonded_to": "two Hf and one Ge", "atoms": 6, "mean_eV": 0.74, "range_eV": [0.3, 1.11]}, {"layer": "amorphous HfO₂", "bonded_to": "three Hf and one Ge", "atoms": 1, "mean_eV": 0.82}, {"layer": "amorphous HfO₂", "bonded_to": "two Hf", "atoms": 5, "mean_eV": -0.45, "range_eV": [-0.78, -0.14]}, {"layer": "amorphous HfO₂", "bonded_to": "three Hf", "atoms": 44, "mean_eV": -0.08, "range_eV": [-0.67, 0.36]}, {"layer": "amorphous HfO₂", "bonded_to": "four Hf", "atoms": 19, "mean_eV": 0.11, "range_eV": [-0.24, 0.5]}], "median minutes for one hole on 32 CPUs, with each functional starting from the last one's orbitals": {"PBEsol": 8.3, "r²SCAN": 9.2, "HSE06": 56.2}, "run_times": ["single points of the ground state in VASP, in PBEsol, then r²SCAN, then HSE06 (215 atoms): 5,468 s on 32 vCPUs (Intel Xeon).", "single points with a core hole in VASP, in PBEsol, then r²SCAN, then HSE06, 11 runs (215 atoms): 3,566 to 6,133 s each on 32 vCPUs (AMD EPYC, Intel Xeon)."]}